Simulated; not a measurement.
{"formula": "DyZnTl", "space_group": "P6_3/mmc", "property": "optical response and colour of a metal", "method": {"name": "r²SCAN", "program": "our DFT code", "known_error": "In our tests on 21 metals, its reflectance near 633 nm missed the measured one by 4 percentage points in the median, but by 19 to 28 in copper, TiN and AuAl₂, and in an earlier test by 38 in VN."}, "notes": ["The spectrum is that of independent particles, without local fields or spin–orbit coupling. The free electrons' damping isn't calculated, but taken as 0.1 eV. The transitions between bands are smeared by 0.1 eV, and their lifetimes, which would smooth peaks and dips, are left out.", "A reflectance is a flat surface's at normal incidence, and the colour is that of its mirror reflection in daylight. They and ε are means over polarisations. The film is free-standing and has that mean ε, and the sunlight is AM1.5G. The sphere is far smaller than the wavelength, and a value for a range is a mean over photon energy. The dip is the lowest clear local minimum from 390 to 750 nm, and its place is only rough.", "The 4f electrons of Dy are held in the core, so every transition from or to them is missing.", "The lowest plasmon is taken as the first energy at which ε₁ rises through zero with an ε₂ under 2, or under 5 if that zero is sharp. The strongest peak of energy loss can lie far higher. Over 8 eV ε₁ often grazes zero, so the plasmon can be many eV wide, and another zero could have counted. Its energy hasn't been tested against measurement.", "The remaining notes are on the crystal's structure and ground state.", "A real form can lie above another if it is made at high pressure or temperature. DFT can also misrank two forms, as r²SCAN puts rutile above anatase, and hcp Co above bcc.", "Dy is calculated as trivalent, with its 4f electrons held in the core, so their moment and levels are left out. Its PAW file is pslibrary's, regenerated with an added f projector that was set by agreement with VASP.", "The ground state's values with spin–orbit coupling are our DFT code's without it, plus the changes that VASP finds in r²SCAN, since our DFT code can't add it with our PAW files that hold 4f electrons in the core."], "values": {"unscreened_plasma_energy_of_free_electrons_eV": 3.7, "least_unscreened_plasma_energy_over_polarisations_eV": 2.55, "polarisation_of_plasmon_and_onset": "across c", "lowest_plasmon_eV": 11.91, "interband_onset_eV": null, "reflectance_percent": {"450 nm": 49, "550 nm": 46, "633 nm": 54, "650 nm": 55}, "permittivity_at_633_nm": {"ε1": -3.0, "ε2": 17}, "dip_in_reflectance": {"wavelength_nm": 520, "reflectance_percent": 45}, "interband_ε2": {"0.5 eV": 82, "0.75 eV": 44, "1 eV": 20, "1.25 eV": 24, "1.5 eV": 24, "2 eV": 16, "3 eV": 14, "5 eV": 8.2}, "plasmonic_quality_−ε1/ε2_at_633_nm": 0.18, "colour_CIELAB": {"L*": 75, "a*": 6, "b*": -1, "C*": 6}, "sunlight_absorbed_by_an_opaque_piece_percent": 43, "daylight_through_a_10_nm_film_percent": 30, "width_of_hyperbolic_range_eV": 0.16, "absorption_of_a_small_sphere_in_water_um2_per_um3": {"400 to 700 nm": 16, "700 to 1350 nm": 5.5}, "mean_interband_ε2_from_800_to_2500_nm": 37}, "structure": {"cell": {"a": 4.627, "c": 7.332}, "sites": [["Dy", "2a", 0, 0, 0], ["Zn", "2c", "1/3", "2/3", 0.25], ["Tl", "2d", "1/3", "2/3", 0.75]], "relaxed_in": "r²SCAN", "starting_structure": "a calculated one from the Materials Project"}, "ground_state": {"method": "r²SCAN", "program": "our DFT code", "energy_above_hull_meV_per_atom": 57, "magnetic_order_without_4f_moments": "none"}, "notes_on_the_results": {"notes": ["The free electrons' plasma energy is 3.70 eV (4.2 across c and 2.5 along c). The plasmon is given for light polarised across c, where the crystal conducts best. That polarisation's ε₁ first rises through zero at 0.96 eV, but with an ε₂ of 11 that is too damped to count as a plasmon. The lowest zero that is sharp, or has little loss, is the plasmon at 11.91 eV. By axis, the lowest plasmons are: none under 8 eV (a zero at 0.96 eV is too damped) across c and 7.74 eV (a zero at 0.21 eV is too damped) along c.", "Up to 8 eV, the mean ε₂ of the transitions between bands has a local peak of 95 at 0.6 eV. For light polarised across c, the ε₂ of the transitions between bands is already over 1 at 0.3 eV, the lowest energy that is looked at, so no onset is given. A clear window, in which it stays under 1 just above the plasmon, is looked for only where the plasmon lies under 5 eV.", "At 633 nm, depending on the polarisation, it reflects 57% across c and 48% along c, a contrast of 10 points by the unrounded values.", "The absorption of a small sphere of it in water has no strong, clear peak between 0.5 and 5 eV, but rises to 58 μm² per μm³ by 5 eV. The sphere's plasmon needs ε₁ near −3.5 and a small ε₂.", "From 0.3 eV, the lowest energy that is looked at, to 0.46 eV the crystal is hyperbolic: ε₁ is negative for one polarisation and positive for another, and in both larger in size than ε₂. The loss matters least at 0.36 eV, where ε is −108 + 96i across c and 98 + 57i along c. Its upper end is set by the negative ε₁, and just beyond it ε is −64 + 64i across c.", "The remaining notes are on the crystal's structure and ground state.", "The crystal lies 57 meV per atom above another structure of this formula, one from OQMD in space group P6_3mc."]}, "run_times": {"this_property": ["Our DFT code, r²SCAN single point with independent-particle optics (6 atoms, 600 k-points, 49 empty bands): 20 min on 4 vCPUs (AMD EPYC)."]}}